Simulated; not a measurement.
{"formula": "Ba2Ta3WO12", "space_group": "R-3m", "property": "magnetic ordering temperature, exchange couplings and magnons", "method": {"name": "r²SCAN+U (U = 3 eV on W) fit to collinear orders' energies, with a classical Monte Carlo", "program": "The DFT code and UppASD 6.0.2", "known_error": "On oxides and fluorides with a U it was mostly too low, and came within a quarter of the measured ordering temperature for 7 of 9 in our first test but only 1 of 11 in a second, where it gave 0.1 to 2 times the measured one, and it was far too high for a ferromagnetic iodide."}, "notes": ["The couplings are from the energies of collinear orders, with the relaxed crystal held. 6 runs were made, in cells of up to 36 atoms. The k-meshes have 24 to 25 points.", "The magnons are from linear spin-wave theory without anisotropy.", "The Curie–Weiss temperature is much rougher than an ordering temperature, and can have the wrong sign where couplings compete.", "A coupling's neighbours are the number of such pairs that an atom of its first site has, on average.", "With the same couplings, quantum spins S would have mean-field and Curie–Weiss temperatures (S + 1)/S times as large as these classical ones.", "With a U the couplings and magnons may still be too strong. Classical spins order too low, which can hide that in the temperature.", "The values leave out spin–orbit coupling.", "The remaining notes are on the crystal's structure and ground state.", "The gap in r²SCAN+U may be too narrow, but a U on Mo or W can also open a gap in a crystal that is really a metal.", "The magnetic orders were compared without spin–orbit coupling, which is strong on W, and can change which is lowest.", "r²SCAN+U can choose the wrong magnetic order, or give one to a crystal that really has none.", "A U can give moments to a compound with one d electron that really has none, as it does the metal SrVO₃, and VO₂, whose ions really pair."], "caution": "Some of these results are doubtful; see the notes after them.", "values": {"neel_temperature_K": 3.2, "mean_field_temperature_K": 4.4, "curie_weiss_temperature_K": -4.4, "model_keeps_the_order": true, "magnon_bandwidth_meV": 2.3, "fastest_magnon_speed_km_per_s": 2.0, "slowest_magnon_speed_km_per_s": 1.0, "mean_spins_with_what_they_induce_μB": {"W": 1.0}, "chief_couplings": [{"pair": "W–W", "distance_Å": 7.3, "neighbours": 6, "spins": "opposed", "J_meV": -0.19}]}, "structure": {"cell": {"a": 7.41, "c": 17.745}, "sites": [["Ba", "6c", 0, 0, 0.3284], ["Ta", "9d", 0.5, 0, 0.5], ["W", "3a", 0, 0, 0], ["O", "18h", 0.1229, 0.8771, 0.193], ["O", "18h", 0.1297, 0.8703, 0.9414]], "relaxed_in": "r²SCAN+U (U = 3 eV on W)", "starting_structure": "a calculated one from the Alexandria database"}, "ground_state": {"method": "r²SCAN+U", "program": "dft", "energy_above_hull_meV_per_atom": 107, "magnetic_order": "antiferromagnetic"}, "notes_on_the_results": {"notes": ["They are fitted to E = −Σ J e·e over pairs of unit vectors, so a positive J favours parallel spins. There are 2 couplings, out to 7.4 Å, which take in those of longer bonds. Of the couplings, 1 is too small to tell from none, and taken as none. The fit misses the energies by 0.02 meV per spin, where those energies span 1.1 meV per spin. So large a misfit could hide weak couplings that matter, so the results are rough.", "All of one atom's couplings add up to: W +1.13 meV. In such a sum each counts as positive where it favours this order. In the model, parallel spins lie 1.1 meV per spin above this order, with the structure held.", "In the model this order is stable against every small turn, so no spiral, canting or other order lies lower.", "The remaining notes are on the crystal's structure and ground state.", "The spins lie 7.3 Å or more apart and hardly couple, so they would be paramagnetic at all but the lowest temperatures.", "The ground state's band edges weren't searched for again with spin–orbit coupling, so its gap with that may be too wide."]}, "run_times": {"this_property": ["r²SCAN+U single point, 6 runs (36 atoms, spin-polarised): from 11 s (25 k-points) to 16 s (24 k-points) on 16 vCPUs (AMD EPYC), summing to 82 s.", "UppASD, classical Heisenberg Monte Carlo temperature scan with the model's ground state and spin waves (2 spins and 6 couplings per cell, supercells of some thousands of spins): 19 s on 16 vCPUs (AMD EPYC).", "Together these used 27 vCPU-minutes."]}}